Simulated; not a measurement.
{"formula": "Hf3Fe2Au", "space_group": "P4/mmm", "property": "altermagnetism and spin splitting", "method": {"name": "r²SCAN", "program": "dft", "known_error": "Its classing of a given order agreed with a second analysis for all 137 antiferromagnets in our tests, so it is as sure as the calculated order and structure."}, "notes": ["The values leave out spin–orbit coupling.", "The remaining notes are on the crystal's structure and ground state.", "r²SCAN puts the magnetic metals Cr, Fe and Co too low in energy beside many of their compounds, so one that has been made can seem unstable, most of all where that element is among its competing phases.", "r²SCAN can give a metal moments that are too large, or that the real one lacks, and can choose the wrong order."], "values": {"is_altermagnet": false, "largest_spin_moment_within_a_sphere_μB": 1.59}, "structure": {"cell": {"a": 3.197, "c": 10.014}, "sites": [["Hf", "1a", 0, 0, 0], ["Hf", "2g", 0, 0, 0.3098], ["Fe", "2h", 0.5, 0.5, 0.1622], ["Au", "1d", 0.5, 0.5, 0.5]], "relaxed_in": "r²SCAN", "starting_structure": "a calculated one from the Alexandria database"}, "ground_state": {"method": "r²SCAN", "program": "dft", "energy_above_hull_meV_per_atom": 91, "magnetic_order": "antiferromagnetic"}, "notes_on_the_results": {"notes": ["In the calculated order, spins are parallel out to 6.39 Å, and opposed in all of the Fe–Fe pairs at 6.77 Å and in none at 7.15 Å. The real crystal's pattern can be another.", "It isn't an altermagnet, since a translation takes one spin's atoms to the other's, which makes the two spins' bands the same at every k-point. None of the orders that were searched is one."]}}